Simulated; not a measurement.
{"formula": "Sc2(HPO3)3", "space_group": "P6_3/m", "property": "surface energy and band edges", "of": {"face": "(1 0 -1 0)", "termination": "H, with P at 0.25 Å beneath it as cut"}, "method": {"name": "r²SCAN on a slab, with HSE06 for the band edges that are marked so", "program": "dft", "known_error": "In our tests on ten faces, ionisation energies were on average 0.4 eV off in HSE06 and 0.8 in r²SCAN, and up to 1.1 and 1.7 too low (MgO), and seven faces' affinities 0.3 and 0.4 eV off on average, and up to 0.9 and 1.2; the surface energy is untested."}, "notes": ["The band edges are the crystal's own, and leave out the face's states in the gap.", "The cut parts a slightly buckled plane of atoms, and a face that ends in the whole plane can have very different values.", "The cut breaks 3.1 H–P (1.40 Å) and 3.1 P–O (1.54 Å) bonds per nm², for the two new faces together.", "The slab is bare and stoichiometric. A learned potential (PET-OMat) chose its cut and starting positions, from which r²SCAN relaxed it, with its middle held. A reconstruction may have been missed.", "The remaining notes are on the crystal's structure and ground state.", "The gap in r²SCAN is typically 20 to 30% too narrow, by our tests."], "caution": "Some of these results are doubtful; see the notes after them.", "structure": {"cell": {"a": 8.375, "c": 7.716}, "sites": [["Sc", "4f", "1/3", "2/3", 0.0459], ["H", "6h", 0.0076, 0.1766, 0.25], ["P", "6h", 0.355, 0.0421, 0.25], ["O", "6h", 0.139, 0.4997, 0.25], ["O", "12i", 0.1511, 0.7118, 0.5853]], "relaxed_in": "r²SCAN", "starting_structure": "a measured one from the Crystallography Open Database", "slab": {"atoms": 102, "thickness_A": 21.8, "surface_cell": {"a": 7.72, "b": 8.37, "gamma": 90.0}}}, "values": {"surface_energy_J_per_m2": 0.52, "ionisation_energy_eV": 7.53, "electron_affinity_eV": 2.2, "ionisation_energy_hse06_eV": 8.3, "electron_affinity_hse06_eV": 1.53, "gap_at_face_eV": 4.12, "filled_surface_states_above_valence_top_eV": 0.27, "empty_surface_states_below_conduction_bottom_eV": 0.95, "tensile_surface_stress_averaged_over_directions_N_per_m": 0.0, "outer_atoms_move_out_from_slab_middle_A": {"H": -0.69}}, "ground_state": {"method": "r²SCAN", "program": "dft", "energy_above_hull_meV_per_atom": 8, "magnetic_order": "none"}, "notes_on_the_results": {"notes": ["Relaxing forms new H–O bonds of 0.96 Å.", "It moves H atoms by up to 1.5 Å, so the values are of a face that has rearranged, and may no longer end as it was cut."]}, "run_times": {"this_property": ["The learned potential PET-OMat, first guess at the structure, which DFT may not use (34 atoms): 9 s on 4 vCPUs (Intel Xeon).", "The learned potential PET-OMat, screening and relaxations of candidate slabs, 5 runs: from 12 s (at most 128 atoms) to 26 min (at most 200 atoms, 8 faces) on 16 vCPUs (AMD EPYC), summing to 50 min.", "r²SCAN relaxation in a fixed cell, 6 runs (cell with vacuum): from 21 s (68 atoms, 6 k-points, 6 steps) to 3.2 min (204 atoms, 4 k-points, 8 steps) on 16 vCPUs (AMD EPYC), summing to 7.3 min.", "r²SCAN single point, 10 runs: from 12 s (68 atoms, 9 k-points, cell with vacuum) to 84 s (204 atoms, 4 k-points, cell with vacuum) on 16 vCPUs (AMD EPYC), summing to 5.5 min.", "r²SCAN single point, 2 runs (34 atoms): 18 s (30 k-points) and 22 s (36 k-points) on 4 vCPUs (AMD EPYC).", "r²SCAN single point with band energies, 3 runs (cell with vacuum): from 76 s (102 atoms, 6 k-points, bands at 17 k-points) to 3.8 min (204 atoms, 4 k-points, bands at 14 k-points) on 16 vCPUs (AMD EPYC), summing to 6.5 min.", "r²SCAN single point with band energies (34 atoms, 3×3×3 k-mesh, bands at 1 k-point): 11 s on 4 vCPUs (AMD EPYC).", "HSE06 single point with band energies (34 atoms, 3×3×3 k-mesh, bands at 1 k-point): 26 s on 16 vCPUs (AMD EPYC).", "HSE06 single point, 3 runs (cell with vacuum): from 74 s (68 atoms, 4 k-points) to 3.1 min (136 atoms, 2 k-points) on 16 vCPUs (AMD EPYC), summing to 5.7 min.", "Together these used 20 vCPU-hours.", "These runs were for 3 cuts of its faces together."]}}